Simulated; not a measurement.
{"material": "CaHfO₃/BiAl₀.₅Y₀.₅O₃ on CaHfO₃(001)", "family": "junctions of perovskite oxides", "design": {"substrate": "CaHfO3", "face": "001", "first": "CaHfO3", "second": "BiAl0.5Y0.5O3"}, "junction": "CaHfO₃/BiAl₀.₅Y₀.₅O₃ on CaHfO₃(001)", "structure": "perovskite", "substrate": "CaHfO₃", "face": "(001)", "method": {"program": "dft", "version": "0.2.0 for most permittivities and relaxations of superlattices", "settings": "PAW at 520 eV. Each layer is relaxed in r²SCAN as a strained bulk crystal. Its band edges are those of a dielectric-dependent hybrid, which is PBE0 with its share of exact exchange set once to the inverse of the layer's electronic permittivity in r²SCAN. r²SCAN adds the shifts from a finer k-mesh and from spin–orbit coupling. The potentials at the atoms of an r²SCAN superlattice line up the two layers, whose middles are held while the interfaces relax, and the barriers are the mean of its two interfaces'."}, "check_against_measurements": {"summary": "The barrier for holes was compared with five measured junctions (Schafranek et al., 2011; Treske et al., 2015; Baniecki et al., 2017; Kim et al., 2019; Hoffmann et al., 2026), which are too few for a verdict. Two of the five are photoemission values that their authors think 0.3 and 0.4 eV too small, and two more junctions were left out since laboratories disagree. Its mean error was 0.58 eV in a value, more than the measured values' mean size of 0.34 eV, and 0.43 eV in a change between two junctions, which beats predicting no change (0.73 eV) only through one of the five. Two barriers calculated as 1.1 eV were measured as 0.16 and 0.30 eV, and one calculated as −0.54 eV as 0.15 eV. HSE06, which hadn't been chosen beforehand, did better on the same five, with 0.37 eV in a value and 0.16 eV in a change. The barrier for electrons did worse than predicting no change, with a mean error of 1.2 eV on six junctions, whose values were derived from valence offsets and gaps, or from tunnelling fits that their authors call underestimates (Kim et al., 2017 and 2019; Cho et al., 2021). Alloys and the gaps are unchecked.", "properties": {"barrier for holes": {"bar": "missed, with too few cases, an error in a change of 0.43 eV, against a bar of 0.35 and 0.73 for predicting no change, and an error in a value of 0.58 eV, against a bar of 0.17", "least_change_taken_as_resolved": "0.75 eV"}}, "failed": {"barrier for electrons": "an error in a change of 0.83 eV, against a bar of 0.13 and 0.27 for predicting no change"}}, "warnings": "An alloy is one small ordered cell, the interfaces are undoped, and the atoms don't vibrate. Whether a layer could be grown, or would relax its strain, separate or take another structure, is untested. Each bulk layer keeps a centre of inversion, so a ferroelectric is calculated unpolarised. The superlattice's free planes can polarise. In five junctions with a titanate, barring their moves in the plane changed the r²SCAN line-up by up to 0.05 eV. Relaxed in the DFT code's r²SCAN, eleven alloys' lattice constants lay from 0.1% below to 0.8% above the interpolated ones, so an alloy's strains can be out by that much. Two B cations in equal amounts are in rock-salt order, whose gap may be far from a random alloy's. The layers share an AO plane at one interface and a BO₂ plane at the other, and the barriers are the mean of the two. Those planes leave no charge even where the cations' valences differ, so any electron gas is left out.", "definitions": "The barrier for electrons is the second layer's conduction edge less the first's, and that for holes is the first's valence edge less the second's. Of the four methods, the last is the result, and the only one that the check against measurements speaks of. The substrate only sets the lattice in the plane. Strain is positive under tension, against a lattice that in an alloy is interpolated linearly between calculated ones.", "barriers_from_the_first_layer_into_the_second_eV": {"r²SCAN": {"electrons": -1.431, "holes": -0.573}, "HSE06": {"electrons": -1.676, "holes": -0.768}, "dielectric-dependent hybrid": {"electrons": -1.844, "holes": -1.056}, "that hybrid with spin–orbit coupling": {"electrons": -2.129, "holes": -0.982}}, "calculated_alignment": "straddling (type I)", "layers": [{"material": "CaHfO₃", "is_an_ordered_model_of_an_alloy": false, "strains_along_the_cell_vectors_in_the_plane_percent": [0.0, 0.0], "principal_strains_in_the_plane_percent": [0.0, 0.0], "strain_along_the_growth_percent": -0.04, "mean_bonds_A": {"Hf–O": 2.082}, "mean_B_O_B_angles_degrees": {"in the plane": 147.2, "across the plane": 145.7}, "electronic_permittivity_r2scan": 4.09, "share_of_exact_exchange": 0.245, "orbitals_of_the_edges_r2scan": {"valence": {"O 2p": 0.982, "Hf 5p": 0.007, "Hf 4f": 0.009}, "conduction": {"O 2p": 0.034, "Hf 5d": 0.966}}, "gap_eV": {"r²SCAN": 4.946, "HSE06": 6.06, "dielectric-dependent hybrid": 6.765, "that hybrid with spin–orbit coupling": 6.698}, "structure_before_relaxing_A": {"symbols": ["O", "O", "O", "O", "O", "O", "O", "O", "O", "O", "O", "O", "Hf", "Hf", "Hf", "Hf", "Ca", "Ca", "Ca", "Ca"], "cell": [[5.641, 0.0, 0.0], [0.0, 5.641, 0.0], [0.0, 0.0, 7.977]], "positions": [[1.269225, 1.551275, -0.199439], [4.089725, 1.269225, 0.199439], [1.551275, 4.371775, -0.199439], [4.371775, 4.089725, 0.199439], [0.28203, 0.0, 1.99425], [2.53847, 2.8205, 1.99425], [1.269225, 1.551275, 4.187939], [4.089725, 1.269225, 3.789061], [1.551275, 4.371775, 4.187939], [4.371775, 4.089725, 3.789061], [-0.28203, 0.0, 5.98275], [3.10253, 2.8205, 5.98275], [0.0, 0.0, 0.0], [2.8205, 2.8205, 0.0], [0.0, 0.0, 3.9885], [2.8205, 2.8205, 3.9885], [2.8205, 0.0, 1.99425], [0.0, 2.8205, 1.99425], [2.8205, 0.0, 5.98275], [0.0, 2.8205, 5.98275]]}, "structure_after_relaxing_A": {"symbols": ["O", "O", "O", "O", "O", "O", "O", "O", "O", "O", "O", "O", "Hf", "Hf", "Hf", "Hf", "Ca", "Ca", "Ca", "Ca"], "cell": [[5.641, 0.0, 0.0], [0.0, 5.641, 0.0], [0.0, 0.0, 7.97383]], "positions": [[1.128593, 1.690148, 7.54097], [3.949093, 1.130352, 0.43286], [1.691907, 4.510648, 7.54097], [4.512407, 3.950852, 0.43286], [0.578822, 0.209228, 1.993457], [2.241678, 3.029728, 1.993457], [1.128593, 1.690148, 4.419775], [3.949093, 1.130352, 3.554055], [1.691907, 4.510648, 4.419775], [4.512407, 3.950852, 3.554055], [5.062178, -0.209228, 5.980372], [3.399322, 2.611272, 5.980372], [0.0, 0.0, -0.0], [2.8205, 2.8205, -0.0], [0.0, 0.0, 3.986915], [2.8205, 2.8205, 3.986915], [2.877977, -0.253502, 1.993457], [-0.057477, 2.566998, 1.993457], [2.763023, 0.253502, 5.980372], [0.057477, 3.074002, 5.980372]]}}, {"material": "BiAl₀.₅Y₀.₅O₃", "is_an_ordered_model_of_an_alloy": true, "strains_along_the_cell_vectors_in_the_plane_percent": [-0.34, -0.34], "principal_strains_in_the_plane_percent": [-0.34, -0.34], "strain_along_the_growth_percent": 2.53, "mean_bonds_A": {"Al–O": 1.921, "Y–O": 2.252}, "mean_B_O_B_angles_degrees": {"in the plane": 149.5, "across the plane": 151.0}, "electronic_permittivity_r2scan": 5.3, "share_of_exact_exchange": 0.189, "orbitals_of_the_edges_r2scan": {"valence": {"O 2p": 0.813, "Bi 6s": 0.14, "Bi 6p": 0.035}, "conduction": {"O 2s": 0.109, "O 2p": 0.099, "Y 5s": 0.034, "Y 4d": 0.223, "Bi 6s": 0.033, "Bi 6p": 0.498}}, "gap_eV": {"r²SCAN": 2.942, "HSE06": 3.616, "dielectric-dependent hybrid": 3.865, "that hybrid with spin–orbit coupling": 3.587}, "structure_before_relaxing_A": {"symbols": ["O", "O", "O", "O", "O", "O", "O", "O", "O", "O", "O", "O", "Al", "Y", "Y", "Al", "Bi", "Bi", "Bi", "Bi"], "cell": [[5.641, 0.0, 0.0], [0.0, 5.641, 0.0], [0.0, 0.0, 8.021167]], "positions": [[1.269225, 1.551275, -0.200515], [4.089725, 1.269225, 0.200515], [1.551275, 4.371775, -0.200515], [4.371775, 4.089725, 0.200515], [0.282069, 0.0, 2.005292], [2.538431, 2.8205, 2.005292], [1.551275, 1.269225, 4.211099], [4.371775, 1.551275, 3.810068], [1.269225, 4.089725, 4.211099], [4.089725, 4.371775, 3.810068], [-0.282069, 0.0, 6.015875], [3.102569, 2.8205, 6.015875], [0.0, 0.0, 0.0], [2.8205, 2.8205, 0.0], [0.0, 0.0, 4.010583], [2.8205, 2.8205, 4.010583], [2.8205, 0.0, 2.005292], [0.0, 2.8205, 2.005292], [2.8205, 0.0, 6.015875], [0.0, 2.8205, 6.015875]]}, "structure_after_relaxing_A": {"symbols": ["O", "O", "O", "O", "O", "O", "O", "O", "O", "O", "O", "O", "Al", "Y", "Y", "Al", "Bi", "Bi", "Bi", "Bi"], "cell": [[5.641, 0.0, 0.0], [0.0, 5.641, 0.0], [0.022421, -0.68851, 8.207173]], "positions": [[0.975593, 0.95237, 8.036397], [4.165067, 1.099816, 0.499248], [1.498354, 3.852674, 7.707925], [4.687828, 4.00012, 0.170776], [0.48187, 0.072105, 1.889857], [2.34984, 2.404141, 2.21373], [1.878539, 0.835365, 4.274362], [4.307644, 1.376429, 3.604338], [1.355777, 3.576061, 4.602835], [3.784882, 4.117125, 3.932811], [5.181551, -0.760614, 6.317316], [3.313581, 2.54835, 5.993443], [0.0, 0.0, 0.0], [2.8205, 2.8205, -0.0], [0.011211, -0.344255, 4.103587], [2.831711, 2.476245, 4.103587], [2.830233, 0.15544, 2.275446], [0.001477, 2.320805, 1.828141], [2.833188, -0.843949, 5.931727], [0.020944, 2.631685, 6.379032]]}}], "superlattice": {"thicknesses_A": {"BiAl₀.₅Y₀.₅O₃": 22.6, "CaHfO₃": 25.9}, "atoms_held": [1, 3, 6, 8, 11, 14, 17, 20, 23, 26, 29, 31, 34, 36, 39, 42, 45, 48, 51, 53, 56, 59, 63, 66, 70, 73, 76, 79, 82, 85, 89, 92, 95, 98, 102, 105, 108, 111, 115, 118], "structure_before_relaxing_A": {"symbols": ["O", "O", "O", "O", "O", "O", "O", "O", "O", "O", "O", "O", "O", "O", "O", "O", "O", "O", "O", "O", "O", "O", "O", "O", "O", "O", "O", "O", "O", "O", "O", "O", "O", "Al", "Al", "Al", "Y", "Y", "Y", "Y", "Y", "Al", "Al", "Al", "Bi", "Bi", "Bi", "Bi", "Bi", "Bi", "Bi", "Bi", "Bi", "Bi", "Bi", "O", "O", "O", "O", "O", "O", "O", "O", "O", "O", "O", "O", "O", "O", "O", "O", "O", "O", "O", "O", "O", "O", "O", "O", "O", "O", "O", "O", "O", "O", "O", "O", "O", "O", "O", "O", "O", "O", "O", "Hf", "Hf", "Hf", "Hf", "Hf", "Hf", "Hf", "Hf", "Hf", "Hf", "Hf", "Hf", "Hf", "Ca", "Ca", "Ca", "Ca", "Ca", "Ca", "Ca", "Ca", "Ca", "Ca", "Ca", "Ca", "Ca"], "cell": [[5.641, 0.0, 0.0], [0.0, 5.641, 0.0], [0.061658, -1.893402, 48.484673]], "positions": [[1.01483, -0.252523, 48.313897], [0.975593, 0.95237, 8.036397], [0.998014, 0.26386, 16.24357], [4.187488, 0.411306, 8.706421], [4.209909, -0.277204, 16.913594], [1.537591, 2.647781, 47.985425], [1.498354, 3.852674, 7.707925], [1.520775, 3.164164, 15.915098], [4.710249, 3.31161, 8.377949], [4.73267, 2.6231, 16.585122], [0.48187, 0.072105, 1.889857], [0.504291, 5.024595, 10.09703], [0.526712, 4.336085, 18.304203], [2.34984, 2.404141, 2.21373], [2.372261, 1.715631, 10.420903], [2.394682, 1.027121, 18.628076], [1.878539, 0.835365, 4.274362], [1.90096, 0.146855, 12.481535], [1.923381, -0.541655, 20.688708], [4.307644, 1.376429, 3.604338], [4.330065, 0.687919, 11.811511], [4.352486, -0.000591, 20.018684], [1.355777, 3.576061, 4.602835], [1.378198, 2.887551, 12.810008], [1.400619, 2.199041, 21.017181], [3.784882, 4.117125, 3.932811], [3.807303, 3.428615, 12.139984], [3.829724, 2.740105, 20.347157], [5.181551, 4.880386, 6.317316], [5.203972, 4.191876, 14.524489], [3.313581, 2.54835, 5.993443], [3.336002, 1.85984, 14.200616], [3.358423, 1.17133, 22.407789], [-0.0, -0.0, -0.0], [0.022421, 4.95249, 8.207173], [0.044842, 4.26398, 16.414346], [2.842921, 2.13199, 8.207173], [2.865342, 1.44348, 16.414346], [0.011211, 5.296745, 4.103587], [0.033632, 4.608235, 12.31076], [0.056053, 3.919725, 20.517933], [2.831711, 2.476245, 4.103587], [2.854132, 1.787735, 12.31076], [2.876553, 1.099225, 20.517933], [2.830233, 0.15544, 2.275446], [2.852654, 5.10793, 10.482619], [2.875075, 4.41942, 18.689792], [5.642477, 2.320805, 1.828141], [0.023898, 1.632295, 10.035314], [0.046319, 0.943785, 18.242487], [2.833188, 4.797051, 5.931727], [2.855609, 4.108541, 14.1389], [0.020944, 2.631685, 6.379032], [0.043365, 1.943175, 14.586205], [0.065786, 1.254665, 22.793378], [1.190251, -0.203255, 24.130323], [1.190251, -0.203254, 32.104153], [1.190251, -0.203254, 40.077983], [4.010751, -0.76305, 24.996043], [4.010751, -0.76305, 32.969873], [4.010751, -0.76305, 40.943703], [3.949093, 1.130352, 0.43286], [1.753565, 2.617246, 24.130323], [1.753565, 2.617246, 32.104153], [1.753565, 2.617245, 40.077983], [4.574065, 2.057449, 24.996043], [4.574065, 2.05745, 32.969873], [4.574065, 2.057449, 40.943703], [4.512407, 3.950852, 0.43286], [0.64048, 3.956826, 26.55664], [0.64048, 3.956826, 34.53047], [0.64048, 3.956826, 42.5043], [2.303336, 1.136326, 26.55664], [2.303336, 1.136325, 34.53047], [2.303336, 1.136325, 42.5043], [1.190251, -0.203254, 28.982958], [1.190251, -0.203254, 36.956788], [1.190251, -0.203254, 44.930618], [4.010751, -0.76305, 28.117238], [4.010751, -0.76305, 36.091068], [4.010751, -0.76305, 44.064898], [1.753565, 2.617245, 28.982958], [1.753565, 2.617246, 36.956788], [1.753565, 2.617246, 44.930618], [4.574065, 2.057449, 28.117238], [4.574065, 2.057449, 36.091068], [4.574065, 2.05745, 44.064898], [5.123836, 3.53837, 22.569725], [5.123836, 3.53837, 30.543555], [5.123836, 3.53837, 38.517385], [5.123836, 3.53837, 46.491215], [3.46098, 0.71787, 30.543555], [3.46098, 0.71787, 38.517385], [3.46098, 0.71787, 46.491215], [0.061658, 3.747598, 24.563183], [0.061658, 3.747598, 32.537013], [0.061658, 3.747598, 40.510843], [2.882158, 0.927098, 24.563183], [2.882158, 0.927098, 32.537013], [2.882158, 0.927098, 40.510843], [2.8205, 2.8205, 0.0], [0.061658, 3.747597, 28.550098], [0.061658, 3.747598, 36.523928], [0.061658, 3.747598, 44.497758], [2.882158, 0.927098, 28.550098], [2.882158, 0.927098, 36.523928], [2.882158, 0.927097, 44.497758], [2.939635, 3.494096, 26.55664], [2.939635, 3.494096, 34.53047], [2.939635, 3.494096, 42.5043], [5.645181, 0.673596, 26.55664], [5.645181, 0.673596, 34.53047], [5.645181, 0.673596, 42.5043], [2.824681, 4.0011, 22.569725], [2.824681, 4.0011, 30.543555], [2.824681, 4.0011, 38.517385], [2.824681, -1.6399, 46.491215], [0.119135, 1.1806, 30.543555], [0.119135, 1.1806, 38.517385], [0.119135, 1.1806, 46.491215]]}, "structure_after_relaxing_A": {"symbols": ["O", "O", "O", "O", "O", "O", "O", "O", "O", "O", "O", "O", "O", "O", "O", "O", "O", "O", "O", "O", "O", "O", "O", "O", "O", "O", "O", "O", "O", "O", "O", "O", "O", "Al", "Al", "Al", "Y", "Y", "Y", "Y", "Y", "Al", "Al", "Al", "Bi", "Bi", "Bi", "Bi", "Bi", "Bi", "Bi", "Bi", "Bi", "Bi", "Bi", "O", "O", "O", "O", "O", "O", "O", "O", "O", "O", "O", "O", "O", "O", "O", "O", "O", "O", "O", "O", "O", "O", "O", "O", "O", "O", "O", "O", "O", "O", "O", "O", "O", "O", "O", "O", "O", "O", "O", "Hf", "Hf", "Hf", "Hf", "Hf", "Hf", "Hf", "Hf", "Hf", "Hf", "Hf", "Hf", "Hf", "Ca", "Ca", "Ca", "Ca", "Ca", "Ca", "Ca", "Ca", "Ca", "Ca", "Ca", "Ca", "Ca"], "cell": [[5.641, 0.0, 0.0], [0.0, 5.641, 0.0], [0.061658, -1.893402, 48.484673]], "positions": [[1.175668, -0.336665, 48.210073], [0.975593, 0.95237, 8.036397], [0.989756, 0.274211, 16.226753], [4.187488, 0.411306, 8.706421], [4.208182, -0.288497, 16.922366], [1.618785, 2.521715, 48.124684], [1.498354, 3.852674, 7.707925], [1.525151, 3.164046, 15.908078], [4.710249, 3.31161, 8.377949], [4.738207, 2.615678, 16.582943], [0.447377, 0.048742, 1.82265], [0.504291, 5.024595, 10.09703], [0.541632, 4.331646, 18.273106], [2.407377, 2.453344, 2.070969], [2.372261, 1.715631, 10.420903], [2.392972, 0.995022, 18.626845], [1.870039, 0.879171, 4.163825], [1.90096, 0.146855, 12.481535], [1.907557, -0.559786, 20.72424], [4.316513, 1.41139, 3.529249], [4.330065, 0.687919, 11.811511], [4.366121, -0.002191, 20.082951], [1.354988, 3.5908, 4.547757], [1.378198, 2.887551, 12.810008], [1.343215, 2.144764, 20.947537], [3.773836, 4.146847, 3.876533], [3.807303, 3.428615, 12.139984], [3.858358, 2.67107, 20.315801], [5.178383, 4.878411, 6.291366], [5.203972, 4.191876, 14.524489], [3.312548, 2.568443, 5.954524], [3.336002, 1.85984, 14.200616], [3.349075, 1.03449, 22.485478], [0.004127, -0.131877, -0.079492], [0.022421, 4.95249, 8.207173], [0.04598, 4.266442, 16.404086], [2.842921, 2.13199, 8.207173], [2.86591, 1.434724, 16.419751], [0.007691, 5.320056, 4.049861], [0.033632, 4.608235, 12.31076], [0.038403, 3.872568, 20.424582], [2.83739, 2.496783, 4.022472], [2.854132, 1.787735, 12.31076], [2.862259, 1.115128, 20.545885], [2.811711, 0.147318, 2.19002], [2.852654, 5.10793, 10.482619], [2.866563, 4.409607, 18.726718], [5.607717, 2.290647, 1.722504], [0.023898, 1.632295, 10.035314], [0.043165, 0.949127, 18.236394], [2.830693, 4.783091, 5.890491], [2.855609, 4.108541, 14.1389], [0.023009, 2.64746, 6.364765], [0.043365, 1.943175, 14.586205], [0.007501, 1.279239, 22.478314], [1.150416, -0.141021, 24.19634], [1.190251, -0.203254, 32.104153], [1.191335, -0.215794, 40.089435], [4.028846, -0.709399, 24.985066], [4.010751, -0.76305, 32.969873], [4.002775, -0.77297, 40.964239], [4.159875, 1.134828, 0.393296], [1.749764, 2.658678, 24.152614], [1.753565, 2.617246, 32.104153], [1.748364, 2.60736, 40.089808], [4.55933, 2.092981, 24.999728], [4.574065, 2.05745, 32.969873], [4.571236, 2.04521, 40.969609], [4.51041, 3.971493, 0.252095], [0.655644, 3.972837, 26.578544], [0.64048, 3.956826, 34.53047], [0.615411, 3.935545, 42.54553], [2.310011, 1.163032, 26.543298], [2.303336, 1.136325, 34.53047], [2.305613, 1.118963, 42.531035], [1.188216, -0.186847, 28.984306], [1.190251, -0.203254, 36.956788], [1.138761, -0.177324, 44.946555], [4.013488, -0.74509, 28.10562], [4.010751, -0.76305, 36.091068], [3.992037, -0.787639, 44.132252], [1.747403, 2.626495, 28.989105], [1.753565, 2.617246, 36.956788], [1.7894, 2.636358, 44.95867], [4.56735, 2.080986, 28.111025], [4.574065, 2.057449, 36.091068], [4.571788, 2.028893, 44.165628], [5.1897, 3.508942, 22.620082], [5.117406, 3.545737, 30.545498], [5.123836, 3.53837, 38.517385], [5.205136, 3.558819, 46.593891], [3.461386, 0.723916, 30.537972], [3.46098, 0.71787, 38.517385], [3.370803, 0.654477, 46.545884], [0.07675, 3.780645, 24.615797], [0.061658, 3.747598, 32.537013], [0.058404, 3.739363, 40.540762], [2.867327, 0.923631, 24.534543], [2.882158, 0.927098, 32.537013], [2.879948, 0.920559, 40.522768], [2.801261, 2.880021, -0.007132], [0.058748, 3.763905, 28.56537], [0.061658, 3.747598, 36.523928], [0.057429, 3.728096, 44.585962], [2.88072, 0.941093, 28.543622], [2.882158, 0.927098, 36.523928], [2.847939, 0.902585, 44.519921], [2.951895, 3.501834, 26.54338], [2.939635, 3.494096, 34.53047], [2.927381, 3.490095, 42.551059], [5.64712, 0.703816, 26.557905], [5.645181, 0.673596, 34.53047], [5.629623, 0.656355, 42.5654], [2.860832, 3.632787, 22.309585], [2.820754, 4.008988, 30.549489], [2.824681, 4.0011, 38.517385], [2.845016, -1.699292, 46.588729], [0.120312, 1.187202, 30.550944], [0.119135, 1.1806, 38.517385], [0.057463, 1.126417, 46.586768]]}}, "run_times": ["r²SCAN relaxation of a strained layer in the DFT code, 4 runs (20 atoms): 33 to 115 s each on 16 vCPUs (AMD EPYC).", "r²SCAN bands and permittivity of a strained layer in the DFT code, 2 runs (20 atoms): 68 to 81 s each on 16 vCPUs (AMD EPYC).", "r²SCAN, HSE06, dielectric-dependent hybrid and spin–orbit levels of a strained layer in the DFT code, 2 runs (20 atoms): 170 to 207 s each on 16 vCPUs (AMD EPYC, Intel Xeon).", "r²SCAN relaxation of the superlattice (120 atoms): 355 s on 16 vCPUs (AMD EPYC)."]}